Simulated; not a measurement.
{"formula": "MoNi2Si3", "space_group": "Pmc2_1", "property": "optical response and colour of a metal", "method": {"name": "r²SCAN", "program": "dft", "known_error": "In our tests on 21 metals, its reflectance near 633 nm missed the measured one by 4 percentage points in the median, but by 19 to 28 in copper, TiN and AuAl₂, and in an earlier test by 38 in VN."}, "notes": ["The spectrum is that of independent particles, without local fields or spin–orbit coupling. The free electrons' damping isn't calculated, but taken as 0.1 eV. The transitions between bands are smeared by 0.1 eV, and their lifetimes, which would smooth peaks and dips, are left out.", "A reflectance is a flat surface's at normal incidence, and the colour is that of its mirror reflection in daylight. They and ε are means over polarisations. The film is free-standing and has that mean ε, and the sunlight is AM1.5G. The sphere is far smaller than the wavelength, and a value for a range is a mean over photon energy.", "The lowest plasmon is taken as the first energy at which ε₁ rises through zero with an ε₂ under 2, or under 5 if that zero is sharp. The strongest peak of energy loss can lie far higher. Over 8 eV ε₁ often grazes zero, so the plasmon can be many eV wide, and another zero could have counted. Its energy hasn't been tested against measurement."], "structure": {"cell": {"a": 3.414, "b": 8.656, "c": 5.189}, "sites": [["Mo", "2a", 0, 0.1045, 0], ["Ni", "2a", 0, 0.2274, 0.4981], ["Ni", "2b", 0.5, 0.462, 0.5223], ["Si", "2a", 0, 0.3903, 0.8398], ["Si", "2b", 0.5, 0.0864, 0.6515], ["Si", "2b", 0.5, 0.2856, 0.1955]], "relaxed_in": "r²SCAN", "starting_structure": "a calculated one from the Alexandria database"}, "values": {"unscreened_plasma_energy_of_free_electrons_eV": 3.47, "least_unscreened_plasma_energy_over_polarisations_eV": 1.65, "polarisation_of_plasmon_and_onset": "along a", "lowest_plasmon_eV": 20.91, "interband_onset_eV": null, "reflectance_percent": {"450 nm": 43, "550 nm": 46, "633 nm": 47, "650 nm": 47}, "permittivity_at_633_nm": {"ε1": 10, "ε2": 17}, "interband_ε2": {"0.5 eV": 17, "0.75 eV": 14, "1 eV": 15, "1.25 eV": 21, "1.5 eV": 22, "2 eV": 17, "3 eV": 16, "5 eV": 14}, "colour_CIELAB": {"L*": 74, "a*": 0, "b*": 3, "C*": 3}, "sunlight_absorbed_by_an_opaque_piece_percent": 52, "daylight_through_a_10_nm_film_percent": 26, "width_of_hyperbolic_range_eV": 0.33, "absorption_of_a_small_sphere_in_water_um2_per_um3": {"400 to 700 nm": 10, "700 to 1350 nm": 5.1}, "mean_interband_ε2_from_800_to_2500_nm": 18}, "ground_state": {"method": "r²SCAN", "program": "dft", "energy_above_hull_meV_per_atom": 49, "magnetic_order": "none"}, "notes_on_the_results": {"notes": ["The free electrons' plasma energy is 3.47 eV (4.4 along a, 1.7 along b and 3.7 along c). The plasmon is given for light polarised along a, where the crystal conducts best. That polarisation's ε₁ first rises through zero at 0.98 eV, but with an ε₂ of 11 that is too damped to count as a plasmon. The lowest zero that is sharp, or has little loss, is the plasmon at 20.91 eV.", "Up to 8 eV, the mean ε₂ of the transitions between bands has local peaks of 25 at 1.4 eV and 17 at 4.2 eV. For light polarised along a, the ε₂ of the transitions between bands is already over 1 at 0.3 eV, the lowest energy that is looked at, so no onset is given. A clear window, in which it stays under 1 just above the plasmon, is looked for only where the plasmon lies under 5 eV.", "At 633 nm, by axis, ε is 16 + 14i along a, 3.3 + 24i along b and 11 + 14i along c. Depending on the polarisation, it reflects 44% along a, 55% along b and 42% along c, a contrast of 12 points by the unrounded values.", "Between 0.5 and 5 eV, a small sphere of it in water absorbs with its most prominent peak at 0.93 eV, where its cross-section for each volume is 5.4 μm² per μm³ and ε is −2.6 + 10i for the polarisation that absorbs most. By 5 eV that cross-section has risen further, to 33. The sphere's plasmon needs ε₁ near −3.5 and a small ε₂.", "From 0.47 eV to 0.80 eV the crystal is hyperbolic: ε₁ is negative for one polarisation and positive for another, and in both larger in size than ε₂. The loss matters least at 0.59 eV, where ε is −39 + 23i along a, 29 + 17i along b and −19 + 21i along c. Its lower end is set by the positive ε₁, and just beyond it ε is 21 + 21i along b. Its upper end is set by the negative ε₁, and just beyond it ε is −12 + 12i along a."]}, "run_times": {"this_property": ["r²SCAN single point with independent-particle optics (12 atoms, 392 k-points, 196-point k-mesh for the optics, 142 bands, k·p interpolation between the k-points): 2.4 min on 4 vCPUs (AMD EPYC)."]}}